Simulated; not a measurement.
{"formula": "C16H28CoN2O8", "space_group": "P-1", "property": "Bader charges", "method": {"name": "r²SCAN+rVV10, with Bader's analysis of the density", "program": "our DFT code", "known_error": "In our tests on over 100 crystals, our DFT code's and VASP's mean charges of an element differed by 0.01 e in the median, and by about 0.3 e at most, in perchlorates, where our DFT code's match a calculation with all the electrons."}, "notes": ["Sites are numbered by element in the order of the structure's list, and are given only where an element's atoms differ by 0.05 e or more.", "A Bader charge is not an oxidation state: in a salt it's usually smaller, and in an alloy it also counts how the atoms share the space.", "Our own script averages the atoms' charges, and gives any maximum of the density on a bond between two like atoms of a non-metal or metalloid to those atoms.", "The remaining notes are on the crystal's structure and ground state.", "Without a U, the gap in r²SCAN+rVV10 of a compound with moments on an open d shell can be several times too narrow.", "r²SCAN+rVV10 can choose the wrong magnetic order, or give one to a crystal that really has none."], "caution": "The crystal's structure or ground state is in some doubt; see the notes after the results.", "values": {"mean_charges_e": {"N": -1.08, "H": 0.05, "Co": 1.33, "C": 0.56, "O": -1.2}, "charges_of_unlike_sites_e": {"H1": 0.03, "H2": 0.03, "H3": 0.06, "H4": 0.04, "H5": 0.06, "H6": 0.09, "H7": 0.08, "H8": 0.07, "H9": 0.01, "H10": 0.06, "H11": 0.07, "H12": 0.03, "H13": 0.06, "H14": 0.05, "C1": 0.48, "C2": 0.27, "C3": 0.3, "C4": 0.52, "C5": 0.3, "C6": 1.72, "C7": 0.45, "C8": 0.45, "O1": -1.14, "O2": -1.13, "O3": -1.26, "O4": -1.28}, "mean_basin_volumes_Å3": {"N": 8.6, "H": 5.9, "Co": 10.1, "C": 7.1, "O": 14.5}}, "structure": {"cell": {"a": 6.855, "b": 7.439, "c": 9.043, "alpha": 79.68, "beta": 69.39, "gamma": 86.24}, "sites": [["N", "2i", 0.0575, 0.1115, 0.1839], ["H", "2i", 0.0302, 0.3942, 0.1111], ["H", "2i", 0.0639, 0.4921, 0.6305], ["H", "2i", 0.1452, 0.7461, 0.1919], ["H", "2i", 0.1493, 0.7602, 0.6268], ["H", "2i", 0.1899, 0.0507, 0.3656], ["H", "2i", 0.2019, 0.9909, 0.6177], ["H", "2i", 0.2342, 0.3326, 0.1899], ["H", "2i", 0.2672, 0.4281, 0.4618], ["H", "2i", 0.2755, 0.7247, 0.3316], ["H", "2i", 0.3553, 0.0183, 0.1734], ["H", "2i", 0.3816, 0.4333, 0.9019], ["H", "2i", 0.3971, 0.1988, 0.6407], ["H", "2i", 0.4064, 0.4311, 0.6634], ["H", "2i", 0.4235, 0.1931, 0.9395], ["Co", "1a", 0, 0, 0], ["C", "2i", 0.1491, 0.7968, 0.297], ["C", "2i", 0.1518, 0.8624, 0.6992], ["C", "2i", 0.1542, 0.2949, 0.1141], ["C", "2i", 0.1642, 0.3794, 0.5839], ["C", "2i", 0.1961, 0.9984, 0.2583], ["C", "2i", 0.3103, 0.8106, 0.7829], ["C", "2i", 0.3025, 0.317, 0.6817], ["C", "2i", 0.3045, 0.3001, 0.9464], ["O", "2i", 0.0427, 0.2393, 0.5723], ["O", "2i", 0.1838, 0.2746, 0.85], ["O", "2i", 0.2725, 0.8716, 0.9147], ["O", "2i", 0.4663, 0.7218, 0.7184]], "relaxed_in": "r²SCAN+rVV10", "starting_structure": "a measured one from the Crystallography Open Database"}, "ground_state": {"method": "r²SCAN+rVV10", "program": "our DFT code", "energy_above_hull_meV_per_atom": 199, "magnetic_order": "ferromagnetic", "kind_of_order_is_decided_in_this_method": false}, "notes_on_the_results": {"notes": ["The remaining notes are on the crystal's structure and ground state.", "The magnetic order is undecided, since the lowest states are too close to rank with confidence.", "With one of its ions in another spin state, the crystal lies lower than in the state to which the values belong."]}, "run_times": {"this_property": ["Our DFT code, r²SCAN+rVV10 single point with Bader charges (55 atoms, 96 k-points, spin-polarised): 2.1 min on 16 vCPUs (Intel Xeon)."]}}